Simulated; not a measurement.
{"formula": "CaMgZnAl", "space_group": "F-43m", "property": "Bader charges", "method": {"name": "r²SCAN, with Bader's analysis of the density", "program": "our DFT code", "known_error": "In our tests on over 100 crystals, our DFT code's and VASP's mean charges of an element differed by 0.01 e in the median, and by about 0.3 e at most, in perchlorates, where our DFT code's match a calculation with all the electrons."}, "notes": ["A Bader charge is not an oxidation state: in a salt it's usually smaller, and in an alloy it also counts how the atoms share the space.", "Our own script averages the atoms' charges, and gives any maximum of the density on a bond between two like atoms of a non-metal or metalloid to those atoms.", "Electrons between the atoms, as in an electride, count as an atom's unless the density has a maximum there."], "structure": {"cell": {"a": 6.963}, "sites": [["Ca", "4a", 0, 0, 0], ["Mg", "4b", 0.5, 0.5, 0.5], ["Zn", "4c", 0.25, 0.25, 0.25], ["Al", "4d", 0.75, 0.75, 0.75]], "relaxed_in": "r²SCAN", "starting_structure": "a calculated one from the Alexandria database"}, "values": {"mean_charges_e": {"Ca": 1.23, "Mg": 1.47, "Zn": -1.13, "Al": -1.56}, "mean_basin_volumes_Å3": {"Ca": 13.9, "Mg": 7.5, "Zn": 28.3, "Al": 34.7}}, "ground_state": {"method": "r²SCAN", "program": "our DFT code", "energy_above_hull_meV_per_atom": 112, "magnetic_order": "none"}, "run_times": {"this_property": ["Our DFT code, r²SCAN single point with Bader charges (4 atoms, 14×14×14 k-mesh): 14 s on 4 vCPUs (Intel Xeon)."]}}